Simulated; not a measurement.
{"material": "amorphous Ga₀.₉Dy₀.₁O₁.₅ on SiGe₃", "family": "amorphous insulators on silicon, germanium and other cubic channels", "design": {"channel": "SiGe3", "host": "Ga", "guest": "Dy", "share": 0.1, "nitrogen": 0}, "what": "one periodic stack of amorphous Ga₀.₉Dy₀.₁O₁.₅ and SiGe₃(001), with two interfaces", "formula": "Dy6Ga52Ge64O103Si24", "method": "A stack is periodic, with two abrupt interfaces on SiGe₃(001), and has no native oxide, interlayer, hydrogen or fixed charge. The insulator has just enough extra anions to take the electrons of the faces' cut bonds. The channel is an unstrained, ordered cell of eight atoms, and not a random alloy. The insulator was melted and quenched between the faces by the learned potential PET-MAD, with every mass set to 25 u, under restraints that keep the channel whole, its back bonds free of anions, the anions apart and the film unpolarised. Then r²SCAN relaxed it for up to about eight steps at one k-point, with the channel's inner planes held, and lined up the two sides by the potentials at their atoms. The insulator's edges are medians over 6 cells of the glass alone, which PET-MAD quenched and r²SCAN relaxed. They are from PBE0 with 1/ε∞ of exact exchange, in one snapshot of PET-MAD's zero-point and 300 K vibrations. The channel's edges are HSE06's at r²SCAN's lattice, with the valence edge raised as spin–orbit coupling raises r²SCAN's. The code is our DFT code, but for the channel's lattice and spin–orbit shift and the glass's ε∞, which are VASP's.", "check_against_measurements": {"summary": "This method failed its check, against internal photoemission from one group on 12 channels and photoemission from seven groups on silicon. Between channels, a change in the insulator's conduction edge over the channel's valence edge was 0.68 eV off (root mean square), where 0.5 was allowed and predicting no change gives 0.70. A change of insulator was 0.69 eV off for electrons, against 0.64, and 0.87 for holes, against 0.92. Without silica, both were about twice as far off as predicting no change. Against internal photoemission, the conduction edges of insulators other than silica lay 0.5 eV too low on silicon, on average, and 0.5 eV too high on germanium. Barriers for holes were 0.7 eV too high on average, and Al₂O₃'s and HfO₂'s on silicon 0.9 to 2.3 eV too high. Nine of the alloy channels weren't compared, SiGe among them. The channel's gap, which the barrier for electrons subtracts, is unchecked, as are the density, the permittivity and the bonds.", "properties": {}}, "known_limit": "Where our DFT code holds a lanthanide's 4f shell in the core, it uses pslibrary's PAW files with an added f projector. That projector was set by agreement with VASP, so a repeat in VASP isn't wholly independent.", "caveats": ["The potential feels no long-range field, and it sets where the ions near the interface end up, and so the interface's dipole. Melting eight pairs again in r²SCAN moved their mean barriers by up to 0.7 eV, and the standard errors leave that out.", "A stack has a gap if r²SCAN gives it over 0.3 eV at its one k-point. The others are averaged in, and the mean is unsound if they are the majority.", "The learned potential treated Dy as Y. DFT has Dy with its 4f shell in the core, so the edges leave out any 4f levels.", "By our own rule, a cell is partly crystallised if its cations' strongest Bragg peak is over half a perfect crystal's. Glassy ones have 0.15 to 0.4 of it, and some lie between.", "The hybrid's gaps of these glasses can miss those of real films by about 2 eV either way. Silica's is 9.9 eV against a measured 8.9 (Afanas'ev and Stesmans, 2000)."], "this_stack": {"electron_barrier_ev": 0.02, "hole_barrier_ev": 4.049, "r2scan_gap_at_one_k_point_ev": 0.505}, "mean_of_all_stacks": {"electron_barrier_ev": 0.419, "hole_barrier_ev": 3.65, "percent_with_a_gap": 100.0}, "partly_crystallised": false, "strongest_bragg_peak_of_the_cations": 0.216, "mean_atom_of_the_channel_faces": {"bonds_to_insulator_anions": 2.062, "bonds_to_insulator_cations": 0.0, "bonds_along_the_face": 0.0, "share_with_under_four_bonds": 0.0}, "largest_force_left_ev_angstrom": 0.059, "quench_ps": 15.0, "structure_from_learned_potential": {"lattice_angstrom": [[11.229, 0.0, 0.0], [0.0, 11.229, 0.0], [0.0, 0.0, 32.315]], "sites_fractional": [["Ge", 0.0011, 0.9698, 0.431], ["Ge", 0.278, 0.2697, 0.4302], ["Ge", 0.0311, 0.5266, 0.4429], ["Ge", 0.2633, 0.7609, 0.4437], ["Ge", 0.4749, 0.9861, 0.4334], ["Ge", 0.7779, 0.2638, 0.4358], ["Ge", 0.4967, 0.4896, 0.4325], ["Ge", 0.7608, 0.782, 0.4346], ["Ge", 0.3768, 0.1253, 0.3863], ["Ge", 0.3774, 0.6345, 0.3938], ["Ge", 0.8947, 0.1303, 0.3919], ["Ge", 0.8761, 0.6262, 0.3967], ["Si", 0.1315, 0.3874, 0.3934], ["Si", 0.1399, 0.8638, 0.3895], ["Si", 0.6384, 0.3753, 0.3915], ["Si", 0.6295, 0.891, 0.3903], ["Si", 0.2483, 0.9983, 0.3471], ["Si", 0.2536, 0.5065, 0.3496], ["Si", 0.7565, 0.0104, 0.349], ["Si", 0.7542, 0.5029, 0.3498], ["Ge", 0.0122, 0.2587, 0.3486], ["Ge", 0.0026, 0.7471, 0.3491], ["Ge", 0.509, 0.2546, 0.3476], ["Ge", 0.5065, 0.7566, 0.3494], ["Ge", 0.1264, 0.1236, 0.3041], ["Ge", 0.3736, 0.3764, 0.3041], ["Ge", 0.1264, 0.6236, 0.3041], ["Ge", 0.3736, 0.8764, 0.3041], ["Ge", 0.6264, 0.1236, 0.3041], ["Ge", 0.8736, 0.3764, 0.3041], ["Ge", 0.6264, 0.6236, 0.3041], ["Ge", 0.8736, 0.8764, 0.3041], ["Ge", 0.0014, 0.9986, 0.2596], ["Ge", 0.2486, 0.2514, 0.2596], ["Ge", 0.0014, 0.4986, 0.2596], ["Ge", 0.2486, 0.7514, 0.2596], ["Ge", 0.5014, 0.9986, 0.2596], ["Ge", 0.7486, 0.2514, 0.2596], ["Ge", 0.5014, 0.4986, 0.2596], ["Ge", 0.7486, 0.7514, 0.2596], ["Ge", 0.3736, 0.1236, 0.2162], ["Ge", 0.3736, 0.6236, 0.2162], ["Ge", 0.8736, 0.1236, 0.2162], ["Ge", 0.8736, 0.6236, 0.2162], ["Si", 0.1264, 0.3764, 0.2162], ["Si", 0.1264, 0.8764, 0.2162], ["Si", 0.6264, 0.3764, 0.2162], ["Si", 0.6264, 0.8764, 0.2162], ["Si", 0.2486, 0.9986, 0.1737], ["Si", 0.2486, 0.4986, 0.1737], ["Si", 0.7486, 0.9986, 0.1737], ["Si", 0.7486, 0.4986, 0.1737], ["Ge", 0.0014, 0.2514, 0.1737], ["Ge", 0.0014, 0.7514, 0.1737], ["Ge", 0.5014, 0.2514, 0.1737], ["Ge", 0.5014, 0.7514, 0.1737], ["Ge", 0.1264, 0.1236, 0.1303], ["Ge", 0.3736, 0.3764, 0.1303], ["Ge", 0.1264, 0.6236, 0.1303], ["Ge", 0.3736, 0.8764, 0.1303], ["Ge", 0.6264, 0.1236, 0.1303], ["Ge", 0.8736, 0.3764, 0.1303], ["Ge", 0.6264, 0.6236, 0.1303], ["Ge", 0.8736, 0.8764, 0.1303], ["Ge", 0.9981, 0.0005, 0.0859], ["Ge", 0.2569, 0.2485, 0.0837], ["Ge", 0.0005, 0.4991, 0.084], ["Ge", 0.2545, 0.7478, 0.0846], ["Ge", 0.5017, 0.9984, 0.0858], ["Ge", 0.7517, 0.2527, 0.0842], ["Ge", 0.5037, 0.4956, 0.0836], ["Ge", 0.7611, 0.7436, 0.085], ["Ge", 0.3772, 0.1139, 0.0377], ["Ge", 0.3828, 0.6227, 0.0386], ["Ge", 0.8751, 0.1253, 0.0405], ["Ge", 0.8753, 0.615, 0.0348], ["Si", 0.1342, 0.3811, 0.0429], ["Si", 0.1236, 0.8748, 0.0455], ["Si", 0.6357, 0.3795, 0.0387], ["Si", 0.6415, 0.8814, 0.0479], ["Si", 0.217, 0.0089, 0.0009], ["Si", 0.2311, 0.5222, 0.9986], ["Si", 0.7429, 0.0054, 0.9998], ["Si", 0.7244, 0.5203, 0.9898], ["Ge", 0.0256, 0.238, 0.001], ["Ge", 0.0273, 0.739, 0.9966], ["Ge", 0.5351, 0.2242, 0.9971], ["Ge", 0.5364, 0.7483, 0.004], ["Ga", 0.2548, 0.4087, 0.6727], ["Ga", 0.4435, 0.4508, 0.8123], ["Ga", 0.9248, 0.1161, 0.8542], ["Ga", 0.6982, 0.8994, 0.6426], ["Dy", 0.3314, 0.5543, 0.8951], ["O", 0.1857, 0.1409, 0.5751], ["O", 0.0118, 0.9221, 0.7007], ["O", 0.8461, 0.7245, 0.8968], ["O", 0.3122, 0.727, 0.9254], ["Ga", 0.784, 0.4049, 0.6365], ["O", 0.6868, 0.2822, 0.7752], ["O", 0.7868, 0.5616, 0.7655], ["O", 0.123, 0.9696, 0.635], ["Ga", 0.11, 0.7463, 0.6044], ["Dy", 0.7187, 0.5647, 0.8831], ["O", 0.6345, 0.893, 0.7935], ["O", 0.9149, 0.4998, 0.6181], ["O", 0.2656, 0.5213, 0.7134], ["Ga", 0.8352, 0.7519, 0.5663], ["Ga", 0.1657, 0.8003, 0.9136], ["O", 0.0055, 0.2853, 0.9497], ["O", 0.6777, 0.1207, 0.5541], ["Ga", 0.1684, 0.8938, 0.6836], ["O", 0.2988, 0.2766, 0.7024], ["O", 0.0674, 0.5137, 0.7896], ["Ga", 0.2776, 0.679, 0.7017], ["O", 0.2797, 0.1664, 0.8205], ["Ga", 0.0737, 0.4526, 0.6026], ["O", 0.9604, 0.363, 0.7374], ["Dy", 0.8576, 0.4441, 0.533], ["O", 0.7413, 0.5418, 0.6674], ["Ga", 0.5013, 0.1293, 0.6503], ["Dy", 0.2929, 0.7892, 0.8236], ["O", 0.7109, 0.1341, 0.4565], ["Ga", 0.4286, 0.8403, 0.9171], ["O", 0.9607, 0.6426, 0.7089], ["O", 0.5549, 0.9785, 0.6592], ["O", 0.0242, 0.5176, 0.4994], ["O", 0.4054, 0.3632, 0.8643], ["O", 0.2391, 0.7061, 0.7593], ["Ga", 0.2315, 0.5436, 0.7746], ["Ga", 0.9104, 0.8071, 0.7162], ["Ga", 0.6532, 0.6734, 0.6835], ["Ga", 0.9839, 0.6342, 0.8919], ["O", 0.4827, 0.0765, 0.4808], ["O", 0.5312, 0.8371, 0.9593], ["Ga", 0.99, 0.3073, 0.6839], ["O", 0.927, 0.7832, 0.523], ["Ga", 0.4386, 0.3994, 0.5136], ["O", 0.3282, 0.8346, 0.5979], ["O", 0.8044, 0.0187, 0.6653], ["Ga", 0.8893, 0.6313, 0.6542], ["O", 0.8758, 0.8838, 0.4471], ["Ga", 0.6151, 0.8388, 0.8472], ["O", 0.3446, 0.5862, 0.8236], ["Ga", 0.2745, 0.2447, 0.7647], ["O", 0.2555, 0.7428, 0.5021], ["Ga", 0.1743, 0.5935, 0.5153], ["O", 0.1332, 0.1785, 0.7506], ["Ga", 0.2271, 0.1335, 0.6858], ["O", 0.8697, 0.1165, 0.7437], ["Ga", 0.5971, 0.3072, 0.5706], ["Ga", 0.6087, 0.6565, 0.5168], ["O", 0.3035, 0.5006, 0.5313], ["O", 0.4987, 0.23, 0.6062], ["O", 0.1344, 0.5954, 0.5779], ["O", 0.2431, 0.9473, 0.9564], ["Ga", 0.4143, 0.0766, 0.8091], ["O", 0.2941, 0.3925, 0.7884], ["O", 0.5036, 0.4501, 0.5667], ["O", 0.6063, 0.4598, 0.8308], ["O", 0.8424, 0.8405, 0.766], ["O", 0.6843, 0.6943, 0.8317], ["O", 0.7506, 0.4726, 0.9447], ["O", 0.2491, 0.4591, 0.9525], ["Ga", 0.6693, 0.2126, 0.8271], ["Ga", 0.6734, 0.4518, 0.7793], ["O", 0.7655, 0.8949, 0.5886], ["Ga", 0.5422, 0.363, 0.9013], ["Ga", 0.8133, 0.047, 0.5698], ["O", 0.3993, 0.7795, 0.6893], ["O", 0.091, 0.4176, 0.6597], ["Ga", 0.0237, 0.4203, 0.8365], ["O", 0.9498, 0.0007, 0.8891], ["Ga", 0.9723, 0.036, 0.6543], ["O", 0.6704, 0.2677, 0.8812], ["O", 0.5346, 0.531, 0.4846], ["O", 0.0179, 0.5452, 0.9366], ["O", 0.1299, 0.12, 0.9934], ["O", 0.5963, 0.2264, 0.6875], ["O", 0.6051, 0.7265, 0.7338], ["Ga", 0.3655, 0.8228, 0.5377], ["O", 0.6446, 0.1024, 0.9797], ["O", 0.7442, 0.3594, 0.585], ["O", 0.2777, 0.9902, 0.7079], ["O", 0.3918, 0.3732, 0.4537], ["O", 0.3718, 0.6012, 0.6324], ["O", 0.8374, 0.3591, 0.4737], ["O", 0.9062, 0.5102, 0.8584], ["O", 0.506, 0.2553, 0.9434], ["Ga", 0.2307, 0.9805, 0.5898], ["O", 0.9436, 0.7348, 0.6132], ["O", 0.6921, 0.9267, 0.887], ["O", 0.6522, 0.0441, 0.7352], ["O", 0.5429, 0.1138, 0.8396], ["Ga", 0.9834, 0.2141, 0.7664], ["O", 0.0153, 0.3411, 0.5649], ["O", 0.9459, 0.0616, 0.5337], ["O", 0.5194, 0.4299, 0.7556], ["O", 0.4292, 0.1676, 0.7589], ["O", 0.3665, 0.2542, 0.5371], ["Ga", 0.3268, 0.2338, 0.5928], ["O", 0.5885, 0.3064, 0.5126], ["Ga", 0.3635, 0.5135, 0.5862], ["O", 0.7923, 0.7755, 0.6761], ["O", 0.9194, 0.1215, 0.6072], ["O", 0.5245, 0.5239, 0.9068], ["Ga", 0.4325, 0.7547, 0.6321], ["O", 0.223, 0.1898, 0.9082], ["O", 0.3779, 0.8781, 0.455], ["Ga", 0.621, 0.1486, 0.502], ["Ga", 0.0285, 0.1762, 0.5681], ["Ga", 0.8443, 0.8846, 0.9107], ["Dy", 0.5955, 0.0867, 0.909], ["O", 0.1568, 0.6448, 0.9964], ["Ga", 0.9437, 0.5255, 0.75], ["Ga", 0.3319, 0.1173, 0.5073], ["O", 0.7492, 0.6173, 0.5473], ["Ga", 0.7494, 0.1412, 0.7001], ["O", 0.8099, 0.9342, 0.9641], ["O", 0.4255, 0.0051, 0.9068], ["Ga", 0.0203, 0.9121, 0.5221], ["O", 0.5976, 0.7533, 0.6374], ["O", 0.3328, 0.9864, 0.5408], ["O", 0.4941, 0.7306, 0.5468], ["O", 0.0288, 0.7999, 0.945], ["O", 0.1314, 0.6855, 0.871], ["O", 0.2753, 0.3844, 0.6141], ["Ga", 0.0935, 0.4071, 0.9305], ["O", 0.464, 0.793, 0.8631], ["O", 0.3324, 0.1193, 0.6382], ["O", 0.8305, 0.2835, 0.6715], ["O", 0.1625, 0.6165, 0.4516], ["O", 0.7893, 0.0943, 0.8231], ["Ga", 0.2662, 0.2721, 0.8635], ["O", 0.1252, 0.8664, 0.5644], ["O", 0.9824, 0.2513, 0.825], ["O", 0.226, 0.1804, 0.4704], ["O", 0.0931, 0.9624, 0.475], ["Ga", 0.713, 0.7344, 0.7779], ["Dy", 0.4921, 0.9147, 0.7305], ["Ga", 0.5451, 0.2688, 0.7397], ["O", 0.1639, 0.7391, 0.6626], ["Ga", 0.7629, 0.9975, 0.7745], ["O", 0.6699, 0.754, 0.4767], ["O", 0.2163, 0.9125, 0.8739], ["O", 0.0672, 0.1681, 0.6717], ["Ga", 0.263, 0.0379, 0.9076], ["O", 0.6373, 0.635, 0.9872], ["O", 0.1527, 0.4008, 0.8729], ["O", 0.3854, 0.9282, 0.7894]]}, "structure_after_r2scan": {"lattice_angstrom": [[11.229, 0.0, 0.0], [0.0, 11.229, 0.0], [0.0, 0.0, 32.315]], "sites_fractional": [["Ge", 0.9911, 0.9698, 0.4318], ["Ge", 0.2657, 0.2648, 0.4279], ["Ge", 0.0197, 0.52, 0.4396], ["Ge", 0.2495, 0.7537, 0.4427], ["Ge", 0.4626, 0.9756, 0.434], ["Ge", 0.7601, 0.2548, 0.4339], ["Ge", 0.4837, 0.483, 0.4319], ["Ge", 0.7539, 0.7808, 0.4341], ["Ge", 0.3708, 0.1197, 0.3867], ["Ge", 0.3707, 0.6314, 0.3938], ["Ge", 0.8878, 0.129, 0.3925], ["Ge", 0.8681, 0.6256, 0.3962], ["Si", 0.1238, 0.3834, 0.3918], ["Si", 0.1291, 0.8647, 0.3907], ["Si", 0.6286, 0.373, 0.3913], ["Si", 0.623, 0.8881, 0.3908], ["Si", 0.2436, 0.9941, 0.3468], ["Si", 0.2497, 0.5041, 0.3489], ["Si", 0.7521, 0.0076, 0.349], ["Si", 0.7494, 0.4995, 0.3494], ["Ge", 0.0066, 0.2543, 0.3477], ["Ge", 0.999, 0.7448, 0.3487], ["Ge", 0.5037, 0.2499, 0.3472], ["Ge", 0.5027, 0.7537, 0.3491], ["Ge", 0.1264, 0.1236, 0.3041], ["Ge", 0.3736, 0.3764, 0.3041], ["Ge", 0.1264, 0.6236, 0.3041], ["Ge", 0.3736, 0.8764, 0.3041], ["Ge", 0.6264, 0.1236, 0.3041], ["Ge", 0.8736, 0.3764, 0.3041], ["Ge", 0.6264, 0.6236, 0.3041], ["Ge", 0.8736, 0.8764, 0.3041], ["Ge", 0.0014, 0.9986, 0.2596], ["Ge", 0.2486, 0.2514, 0.2596], ["Ge", 0.0014, 0.4986, 0.2596], ["Ge", 0.2486, 0.7514, 0.2596], ["Ge", 0.5014, 0.9986, 0.2596], ["Ge", 0.7486, 0.2514, 0.2596], ["Ge", 0.5014, 0.4986, 0.2596], ["Ge", 0.7486, 0.7514, 0.2596], ["Ge", 0.3736, 0.1236, 0.2162], ["Ge", 0.3736, 0.6236, 0.2162], ["Ge", 0.8736, 0.1236, 0.2162], ["Ge", 0.8736, 0.6236, 0.2162], ["Si", 0.1264, 0.3764, 0.2162], ["Si", 0.1264, 0.8764, 0.2162], ["Si", 0.6264, 0.3764, 0.2162], ["Si", 0.6264, 0.8764, 0.2162], ["Si", 0.2486, 0.9986, 0.1737], ["Si", 0.2486, 0.4986, 0.1737], ["Si", 0.7486, 0.9986, 0.1737], ["Si", 0.7486, 0.4986, 0.1737], ["Ge", 0.0014, 0.2514, 0.1737], ["Ge", 0.0014, 0.7514, 0.1737], ["Ge", 0.5014, 0.2514, 0.1737], ["Ge", 0.5014, 0.7514, 0.1737], ["Ge", 0.1264, 0.1236, 0.1303], ["Ge", 0.3736, 0.3764, 0.1303], ["Ge", 0.1264, 0.6236, 0.1303], ["Ge", 0.3736, 0.8764, 0.1303], ["Ge", 0.6264, 0.1236, 0.1303], ["Ge", 0.8736, 0.3764, 0.1303], ["Ge", 0.6264, 0.6236, 0.1303], ["Ge", 0.8736, 0.8764, 0.1303], ["Ge", 0.9949, 0.0017, 0.0864], ["Ge", 0.2537, 0.2492, 0.085], ["Ge", 0.9969, 0.5015, 0.0843], ["Ge", 0.2523, 0.747, 0.0851], ["Ge", 0.4993, 0.0, 0.086], ["Ge", 0.7479, 0.2529, 0.0841], ["Ge", 0.5012, 0.4964, 0.0837], ["Ge", 0.7562, 0.7458, 0.0851], ["Ge", 0.3688, 0.1138, 0.0388], ["Ge", 0.3738, 0.6182, 0.0381], ["Ge", 0.8669, 0.1215, 0.0398], ["Ge", 0.867, 0.6159, 0.035], ["Si", 0.1277, 0.3778, 0.0441], ["Si", 0.1194, 0.8736, 0.0467], ["Si", 0.6292, 0.3789, 0.0378], ["Si", 0.6316, 0.8778, 0.0466], ["Si", 0.2091, 0.0098, 0.003], ["Si", 0.2182, 0.5178, 0.9988], ["Si", 0.7258, 0.008, 0.9995], ["Si", 0.7167, 0.5204, 0.99], ["Ge", 0.0179, 0.2369, 0.003], ["Ge", 0.0184, 0.7407, 0.9991], ["Ge", 0.518, 0.2271, 0.9984], ["Ge", 0.5241, 0.7437, 0.0037], ["Ga", 0.2211, 0.3855, 0.672], ["Ga", 0.4045, 0.4394, 0.8114], ["Ga", 0.8873, 0.1074, 0.8508], ["Ga", 0.6638, 0.8902, 0.6411], ["Dy", 0.3207, 0.5505, 0.8957], ["O", 0.1566, 0.1363, 0.5761], ["O", 0.977, 0.9041, 0.6968], ["O", 0.8169, 0.7184, 0.8969], ["O", 0.2739, 0.7191, 0.924], ["Ga", 0.7441, 0.3983, 0.635], ["O", 0.6472, 0.2713, 0.7756], ["O", 0.7492, 0.5493, 0.7653], ["O", 0.1086, 0.9828, 0.6394], ["Ga", 0.0715, 0.731, 0.6023], ["Dy", 0.6906, 0.5567, 0.8837], ["O", 0.5927, 0.8803, 0.7926], ["O", 0.882, 0.4881, 0.6216], ["O", 0.2294, 0.5038, 0.7106], ["Ga", 0.8036, 0.7454, 0.565], ["Ga", 0.1296, 0.7953, 0.9113], ["O", 0.9884, 0.29, 0.9528], ["O", 0.6559, 0.1191, 0.5524], ["Ga", 0.1376, 0.8781, 0.6832], ["O", 0.2482, 0.253, 0.7034], ["O", 0.0308, 0.4999, 0.7882], ["Ga", 0.2466, 0.6602, 0.6978], ["O", 0.2471, 0.1563, 0.8223], ["Ga", 0.0347, 0.4446, 0.6012], ["O", 0.9213, 0.3546, 0.7346], ["Dy", 0.8323, 0.4397, 0.5296], ["O", 0.7002, 0.5338, 0.666], ["Ga", 0.4726, 0.1193, 0.6488], ["Dy", 0.2525, 0.7768, 0.8239], ["O", 0.6888, 0.1258, 0.4539], ["Ga", 0.3925, 0.8329, 0.9184], ["O", 0.9221, 0.6319, 0.7086], ["O", 0.5217, 0.9677, 0.658], ["O", 0.0037, 0.5103, 0.4963], ["O", 0.373, 0.3569, 0.8646], ["O", 0.2061, 0.6898, 0.7563], ["Ga", 0.1949, 0.5295, 0.7726], ["Ga", 0.8727, 0.7959, 0.7153], ["Ga", 0.613, 0.6656, 0.6823], ["Ga", 0.9528, 0.6293, 0.8871], ["O", 0.4632, 0.0658, 0.4819], ["O", 0.5055, 0.8235, 0.9574], ["Ga", 0.948, 0.2985, 0.6808], ["O", 0.9034, 0.7735, 0.5235], ["Ga", 0.4153, 0.3946, 0.5128], ["O", 0.3028, 0.833, 0.5948], ["O", 0.7683, 0.0104, 0.664], ["Ga", 0.8492, 0.6227, 0.654], ["O", 0.8658, 0.8846, 0.4493], ["Ga", 0.5742, 0.8261, 0.8466], ["O", 0.3067, 0.5748, 0.8236], ["Ga", 0.2324, 0.2264, 0.7647], ["O", 0.2298, 0.7382, 0.5021], ["Ga", 0.1542, 0.5844, 0.5124], ["O", 0.0882, 0.1586, 0.7602], ["Ga", 0.1892, 0.1108, 0.6795], ["O", 0.8265, 0.1073, 0.7425], ["Ga", 0.5741, 0.2939, 0.5682], ["Ga", 0.5863, 0.6554, 0.5139], ["O", 0.28, 0.4944, 0.5321], ["O", 0.4767, 0.2162, 0.6041], ["O", 0.0986, 0.5828, 0.577], ["O", 0.2356, 0.9448, 0.9591], ["Ga", 0.3784, 0.064, 0.8105], ["O", 0.2572, 0.3789, 0.7868], ["O", 0.4787, 0.4379, 0.5668], ["O", 0.5676, 0.454, 0.8305], ["O", 0.8021, 0.8307, 0.7643], ["O", 0.6521, 0.6855, 0.8316], ["O", 0.7429, 0.4751, 0.9444], ["O", 0.2321, 0.4569, 0.9517], ["Ga", 0.6329, 0.1976, 0.8268], ["Ga", 0.6346, 0.4409, 0.7794], ["O", 0.7343, 0.8881, 0.5874], ["Ga", 0.5124, 0.3476, 0.9002], ["Ga", 0.7865, 0.0393, 0.5693], ["O", 0.3622, 0.7706, 0.6875], ["O", 0.0613, 0.3923, 0.6554], ["Ga", 0.9878, 0.4077, 0.8358], ["O", 0.9169, 0.9916, 0.8847], ["Ga", 0.9379, 0.0277, 0.6555], ["O", 0.6415, 0.2552, 0.8804], ["O", 0.5134, 0.5269, 0.4846], ["O", 0.0108, 0.5512, 0.9309], ["O", 0.1206, 0.1186, 0.9934], ["O", 0.5578, 0.2164, 0.688], ["O", 0.5658, 0.7149, 0.7331], ["Ga", 0.3451, 0.8231, 0.5335], ["O", 0.6234, 0.1048, 0.9827], ["O", 0.7178, 0.3551, 0.5825], ["O", 0.2435, 0.9772, 0.7088], ["O", 0.3755, 0.37, 0.4531], ["O", 0.3424, 0.5976, 0.631], ["O", 0.8123, 0.3467, 0.4743], ["O", 0.8725, 0.5034, 0.8567], ["O", 0.4823, 0.2462, 0.9442], ["Ga", 0.2014, 0.9729, 0.5887], ["O", 0.9066, 0.7228, 0.6127], ["O", 0.6576, 0.9143, 0.8844], ["O", 0.6114, 0.0311, 0.7339], ["O", 0.5069, 0.1036, 0.8409], ["Ga", 0.9394, 0.2071, 0.7641], ["O", 0.9814, 0.333, 0.5633], ["O", 0.917, 0.0546, 0.5328], ["O", 0.4814, 0.4176, 0.7553], ["O", 0.3911, 0.1534, 0.7595], ["O", 0.3403, 0.2472, 0.5356], ["Ga", 0.3036, 0.2243, 0.5909], ["O", 0.5624, 0.2992, 0.5106], ["Ga", 0.3403, 0.5008, 0.587], ["O", 0.7544, 0.7661, 0.6755], ["O", 0.8952, 0.1096, 0.607], ["O", 0.5047, 0.5087, 0.9092], ["Ga", 0.3992, 0.7518, 0.6301], ["O", 0.2061, 0.1862, 0.911], ["O", 0.3679, 0.8658, 0.4578], ["Ga", 0.6009, 0.1437, 0.4994], ["Ga", 0.0002, 0.1685, 0.5664], ["Ga", 0.81, 0.879, 0.9074], ["Dy", 0.5746, 0.0732, 0.912], ["O", 0.139, 0.6365, 0.9966], ["Ga", 0.9058, 0.5146, 0.7495], ["Ga", 0.31, 0.111, 0.5047], ["O", 0.7215, 0.6109, 0.5465], ["Ga", 0.7096, 0.1302, 0.6992], ["O", 0.7724, 0.9499, 0.9573], ["O", 0.4046, 0.9953, 0.9063], ["Ga", 0.9927, 0.9047, 0.5208], ["O", 0.5632, 0.7456, 0.6357], ["O", 0.2977, 0.9821, 0.5385], ["O", 0.4753, 0.7352, 0.5435], ["O", 0.0068, 0.8033, 0.948], ["O", 0.0869, 0.7012, 0.8642], ["O", 0.2612, 0.3713, 0.6156], ["Ga", 0.0745, 0.4069, 0.93], ["O", 0.4265, 0.7735, 0.8643], ["O", 0.3075, 0.1121, 0.6369], ["O", 0.7884, 0.2744, 0.6695], ["O", 0.154, 0.604, 0.4505], ["O", 0.751, 0.0786, 0.8213], ["Ga", 0.2343, 0.2639, 0.8641], ["O", 0.0837, 0.8654, 0.5691], ["O", 0.9297, 0.2481, 0.8237], ["O", 0.2078, 0.1761, 0.4677], ["O", 0.0778, 0.961, 0.4777], ["Ga", 0.6732, 0.7239, 0.7772], ["Dy", 0.4487, 0.9054, 0.7306], ["Ga", 0.5056, 0.2555, 0.7405], ["O", 0.1313, 0.7281, 0.6594], ["Ga", 0.7212, 0.9847, 0.773], ["O", 0.6584, 0.7488, 0.4751], ["O", 0.1915, 0.9112, 0.8757], ["O", 0.0223, 0.155, 0.6792], ["Ga", 0.243, 0.0338, 0.9098], ["O", 0.6277, 0.6337, 0.9865], ["O", 0.1172, 0.3861, 0.8712], ["O", 0.347, 0.9161, 0.7905]]}, "definitions": "The barrier for holes is the channel's valence edge less the insulator's, and that for electrons is the insulator's conduction edge less the channel's. By our own rule, the glass's valence edge passes over one filled level for every 20 anions, which in oxides usually puts it 0.2 to 0.7 eV under the highest, and with nitrogen can put it further. Its conduction edge passes over up to as many empty levels that are spread over fewer than ten atoms.", "run_times": ["r²SCAN and HSE06 on the channel's crystal in our DFT code (8 atoms): 227 s on 16 vCPUs (AMD EPYC).", "melt, quench and vibrations of the glass with PET-MAD, 6 runs (120 atoms): 1,575 to 2,671 s each on 4 vCPUs (AMD EPYC, Intel Xeon).", "r²SCAN relaxation of the glass in our DFT code, 6 runs (120 atoms): 193 to 624 s each on 16 vCPUs (AMD EPYC, Intel Xeon).", "levels of the glass in our DFT code, once with HSE06 and twice with dielectric-dependent PBE0, 6 runs (120 atoms): 369 to 720 s each on 16 vCPUs (AMD EPYC).", "melt and quench of the insulator on the channel with PET-MAD, 10 runs (249 atoms): 960 to 1,653 s each on 16 vCPUs (AMD EPYC, Intel Xeon).", "r²SCAN relaxation of the stack in our DFT code, 10 runs (249 atoms): 240 to 558 s each on 16 vCPUs (AMD EPYC, Intel Xeon)."]}